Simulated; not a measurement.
{"material": "amorphous Ba₀.₇La₀.₃O₁.₁₅ on GaN", "family": "amorphous insulators on GaN and silicon carbide", "design": {"channel": "GaN", "host": "Ba", "guest": "La", "share": 0.3, "nitrogen": 0}, "what": "one periodic stack of amorphous Ba₀.₇La₀.₃O₁.₁₅ and GaN(0001), with two interfaces", "formula": "Ba32Ga120La14H18N120O62", "method": "Quenched from the melt with the learned potential PET-MAD, and partly relaxed in r²SCAN with the channel's inner planes held. The barriers use this stack's line-up, HSE06 edges for the channel, and dielectric-dependent PBE0 edges for the vibrating glass. The channel is two mirrored halves, whose backs are capped with hydrogen and face each other across a gap.", "check_against_measurements": {"summary": "Barriers for holes were compared with 18 photoemission values from three groups, mostly of simple oxides on GaN. A change of insulator within one group's values was 0.63 eV off, against 1.03 eV for predicting no change, but among the metal oxides alone it was hardly better than predicting no change. Barriers for electrons failed the same check (1.6 eV off, no better than no change), and oxynitrides, the interface's own dipole and the other properties are unchecked.", "properties": {"barrier for holes": {"bar": "missed, with an error in a change of 0.63 eV, where 0.5 was allowed and predicting no change gives 1.03", "least_change_taken_as_resolved": "0.65 eV"}}, "failed": {"barrier for electrons": "an error in a change of 1.63 eV, against a bar of 0.50 and 1.60 for predicting no change"}}, "known_limit": "Against 12 measured cases on GaN and SiC, ten of this method's conduction edges were within about 0.8 eV, as often high as low. MgO's was about 3 eV too low, and that of an oxide of Al and Ti 1.5 eV too high. So a change in the barrier for electrons between insulators was no better than predicting none.", "caveats": ["By our own rule, a cell is partly crystallised if its cations' strongest Bragg peak is over half a perfect crystal's. Glassy ones have 0.15 to 0.4 of it, and some lie between.", "The hybrid's gaps of these glasses can miss those of real films by about 2 eV either way. Silica's is 9.9 eV against a measured 8.9 (Afanas'ev and Stesmans, 2000), and MgO's barriers on GaN are 2.3 eV for holes and 0.1 for electrons, against a measured 1.2 and 2.8 (Supardan and colleagues, 2019)."], "quench_ps": 13.8, "partly_crystallised": false, "strongest_bragg_peak_of_the_cations": 0.476, "barriers_ev": {"electrons": 1.314, "holes": -0.283}, "r2scan_gap_at_one_k_point_ev": 1.376, "largest_force_left_ev_angstrom": 0.581, "structure_from_learned_potential": {"lattice_angstrom": [[9.567, 5.524, 0.0], [-9.567, 5.524, 0.0], [0.0, 0.0, 53.155]], "sites_fractional": [["Ga", 0.9957, 0.4971, 0.5298], ["Ga", 0.1754, 0.8329, 0.5194], ["Ga", 0.9883, 0.9799, 0.5259], ["Ga", 0.1711, 0.3335, 0.5308], ["Ga", 0.3337, 0.6672, 0.5305], ["Ga", 0.3255, 0.1581, 0.53], ["Ga", 0.5072, 0.508, 0.5289], ["Ga", 0.6683, 0.8354, 0.519], ["Ga", 0.5137, 0.0068, 0.5303], ["Ga", 0.663, 0.3372, 0.531], ["Ga", 0.8417, 0.6904, 0.5261], ["Ga", 0.8398, 0.1669, 0.5291], ["N", 0.1666, 0.6612, 0.5161], ["N", 0.3434, 0.0017, 0.5163], ["N", 0.1575, 0.1579, 0.5175], ["N", 0.3363, 0.5026, 0.5172], ["N", 0.4993, 0.834, 0.5162], ["N", 0.4932, 0.331, 0.5175], ["N", 0.6696, 0.6693, 0.5136], ["N", 0.8351, 0.0015, 0.5139], ["N", 0.6747, 0.175, 0.5169], ["N", 0.8317, 0.5101, 0.5182], ["N", 0.0124, 0.8342, 0.5117], ["N", 0.0048, 0.3353, 0.517], ["Ga", 0.1661, 0.6625, 0.4785], ["Ga", 0.3374, 0.0037, 0.4785], ["Ga", 0.1663, 0.1669, 0.4799], ["Ga", 0.3335, 0.4998, 0.48], ["Ga", 0.4967, 0.8333, 0.4785], ["Ga", 0.4996, 0.3331, 0.4801], ["Ga", 0.6661, 0.6641, 0.4772], ["Ga", 0.8356, 0.0032, 0.4773], ["Ga", 0.6684, 0.1687, 0.48], ["Ga", 0.8328, 0.5003, 0.4801], ["Ga", 0.0, 0.8333, 0.4761], ["Ga", 0.0013, 0.3335, 0.4799], ["N", 0.0, 0.5, 0.4669], ["N", 0.1667, 0.8333, 0.4669], ["N", 0.0, 0.0, 0.4669], ["N", 0.1667, 0.3333, 0.4669], ["N", 0.3333, 0.6667, 0.4669], ["N", 0.3333, 0.1667, 0.4669], ["N", 0.5, 0.5, 0.4669], ["N", 0.6667, 0.8333, 0.4669], ["N", 0.5, 0.0, 0.4669], ["N", 0.6667, 0.3333, 0.4669], ["N", 0.8333, 0.6667, 0.4669], ["N", 0.8333, 0.1667, 0.4669], ["Ga", 0.0, 0.5, 0.4301], ["Ga", 0.1667, 0.8333, 0.4301], ["Ga", 0.0, 0.0, 0.4301], ["Ga", 0.1667, 0.3333, 0.4301], ["Ga", 0.3333, 0.6667, 0.4301], ["Ga", 0.3333, 0.1667, 0.4301], ["Ga", 0.5, 0.5, 0.4301], ["Ga", 0.6667, 0.8333, 0.4301], ["Ga", 0.5, 0.0, 0.4301], ["Ga", 0.6667, 0.3333, 0.4301], ["Ga", 0.8333, 0.6667, 0.4301], ["Ga", 0.8333, 0.1667, 0.4301], ["N", 0.1667, 0.6667, 0.4181], ["N", 0.3333, 1.0, 0.4181], ["N", 0.1667, 0.1667, 0.4181], ["N", 0.3333, 0.5, 0.4181], ["N", 0.5, 0.8333, 0.4181], ["N", 0.5, 0.3333, 0.4181], ["N", 0.6667, 0.6667, 0.4181], ["N", 0.8333, 1.0, 0.4181], ["N", 0.6667, 0.1667, 0.4181], ["N", 0.8333, 0.5, 0.4181], ["N", 0.0, 0.8333, 0.4181], ["N", 1.0, 0.3333, 0.4181], ["Ga", 0.1667, 0.6667, 0.3813], ["Ga", 0.3333, 1.0, 0.3813], ["Ga", 0.1667, 0.1667, 0.3813], ["Ga", 0.3333, 0.5, 0.3813], ["Ga", 0.5, 0.8333, 0.3813], ["Ga", 0.5, 0.3333, 0.3813], ["Ga", 0.6667, 0.6667, 0.3813], ["Ga", 0.8333, 1.0, 0.3813], ["Ga", 0.6667, 0.1667, 0.3813], ["Ga", 0.8333, 0.5, 0.3813], ["Ga", 0.0, 0.8333, 0.3813], ["Ga", 1.0, 0.3333, 0.3813], ["N", 0.0, 0.5, 0.3692], ["N", 0.1667, 0.8333, 0.3692], ["N", 0.0, 0.0, 0.3692], ["N", 0.1667, 0.3333, 0.3692], ["N", 0.3333, 0.6667, 0.3692], ["N", 0.3333, 0.1667, 0.3692], ["N", 0.5, 0.5, 0.3692], ["N", 0.6667, 0.8333, 0.3692], ["N", 0.5, 0.0, 0.3692], ["N", 0.6667, 0.3333, 0.3692], ["N", 0.8333, 0.6667, 0.3692], ["N", 0.8333, 0.1667, 0.3692], ["Ga", 0.0, 0.5, 0.3324], ["Ga", 0.1667, 0.8333, 0.3324], ["Ga", 0.0, 0.0, 0.3324], ["Ga", 0.1667, 0.3333, 0.3324], ["Ga", 0.3333, 0.6667, 0.3324], ["Ga", 0.3333, 0.1667, 0.3324], ["Ga", 0.5, 0.5, 0.3324], ["Ga", 0.6667, 0.8333, 0.3324], ["Ga", 0.5, 0.0, 0.3324], ["Ga", 0.6667, 0.3333, 0.3324], ["Ga", 0.8333, 0.6667, 0.3324], ["Ga", 0.8333, 0.1667, 0.3324], ["N", 0.1667, 0.6667, 0.3204], ["N", 0.3333, 1.0, 0.3204], ["N", 0.1667, 0.1667, 0.3204], ["N", 0.3333, 0.5, 0.3204], ["N", 0.5, 0.8333, 0.3204], ["N", 0.5, 0.3333, 0.3204], ["N", 0.6667, 0.6667, 0.3204], ["N", 0.8333, 1.0, 0.3204], ["N", 0.6667, 0.1667, 0.3204], ["N", 0.8333, 0.5, 0.3204], ["N", 0.0, 0.8333, 0.3204], ["N", 1.0, 0.3333, 0.3204], ["H", 0.3333, 1.0, 0.3012], ["H", 0.1667, 0.1667, 0.3012], ["H", 0.3333, 0.5, 0.3012], ["H", 0.5, 0.8333, 0.3012], ["H", 0.6667, 0.6667, 0.3012], ["H", 0.6667, 0.1667, 0.3012], ["H", 0.8333, 0.5, 0.3012], ["H", 0.0, 0.8333, 0.3012], ["H", 1.0, 0.3333, 0.3012], ["Ga", 0.9994, 0.5, 0.9997], ["Ga", 0.1688, 0.8252, 0.9963], ["Ga", 0.0044, 0.9964, 0.9971], ["Ga", 0.1694, 0.3364, 0.9985], ["Ga", 0.3448, 0.6697, 0.9977], ["Ga", 0.3301, 0.1667, 0.9989], ["Ga", 0.5021, 0.4995, 0.0104], ["Ga", 0.6703, 0.8297, 0.9985], ["Ga", 0.5048, 0.0013, 0.9964], ["Ga", 0.6646, 0.353, 0.9977], ["Ga", 0.8367, 0.6683, 0.0111], ["Ga", 0.8343, 0.1659, 0.0071], ["N", 0.1726, 0.6631, 0.011], ["N", 0.3343, 0.9979, 0.0096], ["N", 0.1634, 0.1669, 0.0113], ["N", 0.335, 0.5012, 0.0128], ["N", 0.5074, 0.8378, 0.0111], ["N", 0.4974, 0.3295, 0.0139], ["N", 0.6688, 0.6675, 0.015], ["N", 0.8365, 0.9981, 0.0113], ["N", 0.6692, 0.1775, 0.0095], ["N", 0.8342, 0.4993, 0.0137], ["N", 0.007, 0.8336, 0.0123], ["N", 0.0024, 0.3341, 0.0122], ["Ga", 0.1682, 0.6674, 0.0479], ["Ga", 0.3334, 0.999, 0.0472], ["Ga", 0.1665, 0.1671, 0.048], ["Ga", 0.3298, 0.5005, 0.0498], ["Ga", 0.5003, 0.834, 0.0479], ["Ga", 0.4993, 0.3292, 0.0503], ["Ga", 0.6665, 0.669, 0.0518], ["Ga", 0.8342, 0.9975, 0.049], ["Ga", 0.6639, 0.1671, 0.0484], ["Ga", 0.8334, 0.496, 0.0503], ["Ga", 0.0062, 0.8383, 0.0495], ["Ga", 0.0025, 0.3353, 0.0495], ["N", 0.0, 0.5, 0.0609], ["N", 0.1667, 0.8333, 0.0609], ["N", 0.0, 0.0, 0.0609], ["N", 0.1667, 0.3333, 0.0609], ["N", 0.3333, 0.6667, 0.0609], ["N", 0.3333, 0.1667, 0.0609], ["N", 0.5, 0.5, 0.0609], ["N", 0.6667, 0.8333, 0.0609], ["N", 0.5, 0.0, 0.0609], ["N", 0.6667, 0.3333, 0.0609], ["N", 0.8333, 0.6667, 0.0609], ["N", 0.8333, 0.1667, 0.0609], ["Ga", 0.0, 0.5, 0.0977], ["Ga", 0.1667, 0.8333, 0.0977], ["Ga", 0.0, 0.0, 0.0977], ["Ga", 0.1667, 0.3333, 0.0977], ["Ga", 0.3333, 0.6667, 0.0977], ["Ga", 0.3333, 0.1667, 0.0977], ["Ga", 0.5, 0.5, 0.0977], ["Ga", 0.6667, 0.8333, 0.0977], ["Ga", 0.5, 0.0, 0.0977], ["Ga", 0.6667, 0.3333, 0.0977], ["Ga", 0.8333, 0.6667, 0.0977], ["Ga", 0.8333, 0.1667, 0.0977], ["N", 0.1667, 0.6667, 0.1098], ["N", 0.3333, 1.0, 0.1098], ["N", 0.1667, 0.1667, 0.1098], ["N", 0.3333, 0.5, 0.1098], ["N", 0.5, 0.8333, 0.1098], ["N", 0.5, 0.3333, 0.1098], ["N", 0.6667, 0.6667, 0.1098], ["N", 0.8333, 1.0, 0.1098], ["N", 0.6667, 0.1667, 0.1098], ["N", 0.8333, 0.5, 0.1098], ["N", 0.0, 0.8333, 0.1098], ["N", 1.0, 0.3333, 0.1098], ["Ga", 0.1667, 0.6667, 0.1466], ["Ga", 0.3333, 1.0, 0.1466], ["Ga", 0.1667, 0.1667, 0.1466], ["Ga", 0.3333, 0.5, 0.1466], ["Ga", 0.5, 0.8333, 0.1466], ["Ga", 0.5, 0.3333, 0.1466], ["Ga", 0.6667, 0.6667, 0.1466], ["Ga", 0.8333, 1.0, 0.1466], ["Ga", 0.6667, 0.1667, 0.1466], ["Ga", 0.8333, 0.5, 0.1466], ["Ga", 0.0, 0.8333, 0.1466], ["Ga", 1.0, 0.3333, 0.1466], ["N", 0.0, 0.5, 0.1586], ["N", 0.1667, 0.8333, 0.1586], ["N", 0.0, 0.0, 0.1586], ["N", 0.1667, 0.3333, 0.1586], ["N", 0.3333, 0.6667, 0.1586], ["N", 0.3333, 0.1667, 0.1586], ["N", 0.5, 0.5, 0.1586], ["N", 0.6667, 0.8333, 0.1586], ["N", 0.5, 0.0, 0.1586], ["N", 0.6667, 0.3333, 0.1586], ["N", 0.8333, 0.6667, 0.1586], ["N", 0.8333, 0.1667, 0.1586], ["Ga", 0.0, 0.5, 0.1954], ["Ga", 0.1667, 0.8333, 0.1954], ["Ga", 0.0, 0.0, 0.1954], ["Ga", 0.1667, 0.3333, 0.1954], ["Ga", 0.3333, 0.6667, 0.1954], ["Ga", 0.3333, 0.1667, 0.1954], ["Ga", 0.5, 0.5, 0.1954], ["Ga", 0.6667, 0.8333, 0.1954], ["Ga", 0.5, 0.0, 0.1954], ["Ga", 0.6667, 0.3333, 0.1954], ["Ga", 0.8333, 0.6667, 0.1954], ["Ga", 0.8333, 0.1667, 0.1954], ["N", 0.1667, 0.6667, 0.2075], ["N", 0.3333, 1.0, 0.2075], ["N", 0.1667, 0.1667, 0.2075], ["N", 0.3333, 0.5, 0.2075], ["N", 0.5, 0.8333, 0.2075], ["N", 0.5, 0.3333, 0.2075], ["N", 0.6667, 0.6667, 0.2075], ["N", 0.8333, 1.0, 0.2075], ["N", 0.6667, 0.1667, 0.2075], ["N", 0.8333, 0.5, 0.2075], ["N", 0.0, 0.8333, 0.2075], ["N", 1.0, 0.3333, 0.2075], ["H", 0.3333, 1.0, 0.2267], ["H", 0.1667, 0.1667, 0.2267], ["H", 0.3333, 0.5, 0.2267], ["H", 0.5, 0.8333, 0.2267], ["H", 0.6667, 0.6667, 0.2267], ["H", 0.6667, 0.1667, 0.2267], ["H", 0.8333, 0.5, 0.2267], ["H", 0.0, 0.8333, 0.2267], ["H", 1.0, 0.3333, 0.2267], ["Ba", 0.7583, 0.4778, 0.7074], ["La", 0.1654, 0.508, 0.5913], ["O", 0.0485, 0.1416, 0.8859], ["O", 0.3848, 0.518, 0.6117], ["O", 0.5679, 0.6929, 0.8272], ["Ba", 0.5783, 0.7714, 0.5838], ["O", 0.6302, 0.1976, 0.9021], ["O", 0.963, 0.483, 0.9664], ["O", 0.8136, 0.1872, 0.8476], ["Ba", 0.8533, 0.5981, 0.5845], ["O", 0.8928, 0.0513, 0.7293], ["O", 0.761, 0.0186, 0.7953], ["O", 0.6511, 0.3394, 0.5654], ["La", 0.4354, 0.4432, 0.9508], ["Ba", 0.0221, 0.0815, 0.5846], ["O", 0.3159, 0.9596, 0.6693], ["O", 0.4658, 0.3871, 0.6793], ["O", 0.7418, 0.6882, 0.7263], ["O", 0.4852, 0.9397, 0.8377], ["La", 0.6279, 0.4197, 0.9027], ["O", 0.8048, 0.0568, 0.9282], ["O", 0.3184, 0.1841, 0.6184], ["O", 0.5965, 0.0439, 0.6196], ["Ba", 0.5374, 0.2071, 0.6488], ["O", 0.6743, 0.4049, 0.7973], ["O", 0.0107, 0.9633, 0.9643], ["O", 0.2283, 0.1999, 0.8298], ["O", 0.9867, 0.491, 0.5641], ["Ba", 0.9934, 0.1386, 0.7714], ["Ba", 0.4568, 0.6172, 0.8755], ["Ba", 0.7256, 0.5742, 0.8344], ["Ba", 0.4928, 0.5854, 0.7112], ["O", 0.156, 0.7873, 0.9624], ["Ba", 0.4177, 0.3565, 0.7871], ["La", 0.8815, 0.8882, 0.7029], ["Ba", 0.3243, 0.013, 0.9371], ["O", 0.7345, 0.4132, 0.6194], ["O", 0.201, 0.3385, 0.5654], ["Ba", 0.0877, 0.8901, 0.643], ["O", 0.8513, 0.6155, 0.9039], ["Ba", 0.074, 0.6247, 0.8759], ["O", 0.2937, 0.1201, 0.5638], ["Ba", 0.1255, 0.697, 0.6986], ["La", 0.1634, 0.5799, 0.9416], ["O", 0.533, 0.01, 0.9623], ["Ba", 0.2765, 0.1258, 0.6995], ["O", 0.9031, 0.6525, 0.6687], ["Ba", 0.8666, 0.6904, 0.9509], ["O", 0.2145, 0.7653, 0.7775], ["Ba", 0.0783, 0.3228, 0.8323], ["Ba", 0.0925, 0.9064, 0.8266], ["O", 0.8528, 0.1328, 0.5624], ["O", 0.7819, 0.3029, 0.6753], ["O", 0.4532, 0.5731, 0.7631], ["O", 0.0085, 0.4037, 0.9129], ["Ba", 0.4224, 0.8002, 0.6651], ["Ba", 0.2466, 0.3428, 0.6492], ["La", 0.739, 0.2162, 0.5889], ["Ba", 0.7617, 0.254, 0.9462], ["O", 0.6868, 0.7818, 0.9671], ["O", 0.0494, 0.0751, 0.6722], ["Ba", 0.8691, 0.864, 0.8934], ["Ba", 0.3419, 0.9484, 0.591], ["O", 0.1188, 0.4718, 0.6696], ["O", 0.9709, 0.4911, 0.7296], ["La", 0.4145, 0.3455, 0.5856], ["O", 0.5313, 0.4159, 0.8669], ["O", 0.3722, 0.3081, 0.9161], ["O", 0.2335, 0.5521, 0.8541], ["Ba", 0.0811, 0.1682, 0.9359], ["O", 0.3406, 0.2052, 0.9658], ["O", 0.3315, 0.6905, 0.5647], ["O", 0.358, 0.7829, 0.9111], ["O", 0.9946, 0.6385, 0.8325], ["O", 0.0777, 0.4009, 0.7883], ["La", 0.1615, 0.9238, 0.7588], ["O", 0.6523, 0.9026, 0.8825], ["La", 0.8584, 0.1897, 0.8898], ["O", 0.3579, 0.7132, 0.7084], ["Ba", 0.7079, 0.7766, 0.7696], ["O", 0.9672, 0.2984, 0.6148], ["Ba", 0.8129, 0.0363, 0.6442], ["O", 0.3768, 0.6611, 0.964], ["O", 0.6704, 0.812, 0.6737], ["Ba", 0.9549, 0.2845, 0.7031], ["La", 0.9415, 0.4659, 0.6443], ["O", 0.9778, 0.8821, 0.7835], ["O", 0.097, 0.663, 0.6148], ["O", 0.6546, 0.4202, 0.9662], ["Ba", 0.2381, 0.5847, 0.7516], ["Ba", 0.9472, 0.5389, 0.7852], ["O", 0.8408, 0.8602, 0.6177], ["La", 0.7186, 0.9245, 0.8359], ["O", 0.8708, 0.8472, 0.8485], ["Ba", 0.3392, 0.7026, 0.8146], ["O", 0.8907, 0.8382, 0.5525], ["La", 0.4739, 0.9749, 0.8793], ["O", 0.5789, 0.6124, 0.9216], ["O", 0.5576, 0.5576, 0.562], ["O", 0.0906, 0.891, 0.7179], ["O", 0.2747, 0.0027, 0.8805], ["Ba", 0.6826, 0.6259, 0.6457], ["O", 0.2805, 0.1596, 0.7562], ["Ba", 0.6536, 0.1693, 0.8108], ["La", 0.5806, 0.8424, 0.9356], ["La", 0.2794, 0.2072, 0.8718], ["O", 0.1854, 0.3778, 0.9648], ["O", 0.5395, 0.0075, 0.564]]}, "structure_after_r2scan": {"lattice_angstrom": [[9.567, 5.524, 0.0], [-9.567, 5.524, 0.0], [0.0, 0.0, 53.155]], "sites_fractional": [["Ga", 0.992, 0.4966, 0.5292], ["Ga", 0.1737, 0.8323, 0.52], ["Ga", 0.9884, 0.9801, 0.5261], ["Ga", 0.1662, 0.3314, 0.5308], ["Ga", 0.3289, 0.6646, 0.531], ["Ga", 0.3249, 0.1583, 0.5302], ["Ga", 0.5029, 0.5049, 0.5295], ["Ga", 0.6687, 0.8343, 0.5212], ["Ga", 0.5094, 0.0042, 0.5301], ["Ga", 0.6607, 0.3356, 0.5302], ["Ga", 0.8405, 0.6884, 0.5261], ["Ga", 0.8363, 0.1659, 0.5292], ["N", 0.1642, 0.6606, 0.5157], ["N", 0.3409, 0.0009, 0.5159], ["N", 0.1566, 0.158, 0.5172], ["N", 0.3327, 0.5007, 0.5172], ["N", 0.4982, 0.8313, 0.5166], ["N", 0.4912, 0.3305, 0.5171], ["N", 0.6669, 0.6673, 0.5141], ["N", 0.834, 0.0004, 0.5141], ["N", 0.6713, 0.1725, 0.5166], ["N", 0.8289, 0.5086, 0.5172], ["N", 0.0112, 0.8337, 0.5117], ["N", 0.0014, 0.3342, 0.5167], ["Ga", 0.166, 0.6628, 0.4787], ["Ga", 0.337, 0.0034, 0.4788], ["Ga", 0.1659, 0.1667, 0.4802], ["Ga", 0.333, 0.4997, 0.4804], ["Ga", 0.4974, 0.8329, 0.4792], ["Ga", 0.4991, 0.3331, 0.4803], ["Ga", 0.6657, 0.6644, 0.4778], ["Ga", 0.8348, 0.0025, 0.4779], ["Ga", 0.6679, 0.1683, 0.4801], ["Ga", 0.8323, 0.5003, 0.4801], ["Ga", 0.0001, 0.8334, 0.4763], ["Ga", 0.0008, 0.3331, 0.4801], ["N", 0.0, 0.5, 0.4669], ["N", 0.1667, 0.8333, 0.4669], ["N", 0.0, 0.0, 0.4669], ["N", 0.1667, 0.3333, 0.4669], ["N", 0.3333, 0.6667, 0.4669], ["N", 0.3333, 0.1667, 0.4669], ["N", 0.5, 0.5, 0.4669], ["N", 0.6667, 0.8333, 0.4669], ["N", 0.5, 0.0, 0.4669], ["N", 0.6667, 0.3333, 0.4669], ["N", 0.8333, 0.6667, 0.4669], ["N", 0.8333, 0.1667, 0.4669], ["Ga", 0.0, 0.5, 0.4301], ["Ga", 0.1667, 0.8333, 0.4301], ["Ga", 0.0, 0.0, 0.4301], ["Ga", 0.1667, 0.3333, 0.4301], ["Ga", 0.3333, 0.6667, 0.4301], ["Ga", 0.3333, 0.1667, 0.4301], ["Ga", 0.5, 0.5, 0.4301], ["Ga", 0.6667, 0.8333, 0.4301], ["Ga", 0.5, 0.0, 0.4301], ["Ga", 0.6667, 0.3333, 0.4301], ["Ga", 0.8333, 0.6667, 0.4301], ["Ga", 0.8333, 0.1667, 0.4301], ["N", 0.1667, 0.6667, 0.4181], ["N", 0.3333, 1.0, 0.4181], ["N", 0.1667, 0.1667, 0.4181], ["N", 0.3333, 0.5, 0.4181], ["N", 0.5, 0.8333, 0.4181], ["N", 0.5, 0.3333, 0.4181], ["N", 0.6667, 0.6667, 0.4181], ["N", 0.8333, 1.0, 0.4181], ["N", 0.6667, 0.1667, 0.4181], ["N", 0.8333, 0.5, 0.4181], ["N", 0.0, 0.8333, 0.4181], ["N", 1.0, 0.3333, 0.4181], ["Ga", 0.1667, 0.6667, 0.3813], ["Ga", 0.3333, 1.0, 0.3813], ["Ga", 0.1667, 0.1667, 0.3813], ["Ga", 0.3333, 0.5, 0.3813], ["Ga", 0.5, 0.8333, 0.3813], ["Ga", 0.5, 0.3333, 0.3813], ["Ga", 0.6667, 0.6667, 0.3813], ["Ga", 0.8333, 1.0, 0.3813], ["Ga", 0.6667, 0.1667, 0.3813], ["Ga", 0.8333, 0.5, 0.3813], ["Ga", 0.0, 0.8333, 0.3813], ["Ga", 1.0, 0.3333, 0.3813], ["N", 0.0, 0.5, 0.3692], ["N", 0.1667, 0.8333, 0.3692], ["N", 0.0, 0.0, 0.3692], ["N", 0.1667, 0.3333, 0.3692], ["N", 0.3333, 0.6667, 0.3692], ["N", 0.3333, 0.1667, 0.3692], ["N", 0.5, 0.5, 0.3692], ["N", 0.6667, 0.8333, 0.3692], ["N", 0.5, 0.0, 0.3692], ["N", 0.6667, 0.3333, 0.3692], ["N", 0.8333, 0.6667, 0.3692], ["N", 0.8333, 0.1667, 0.3692], ["Ga", 0.0, 0.5, 0.3324], ["Ga", 0.1667, 0.8333, 0.3324], ["Ga", 0.0, 0.0, 0.3324], ["Ga", 0.1667, 0.3333, 0.3324], ["Ga", 0.3333, 0.6667, 0.3324], ["Ga", 0.3333, 0.1667, 0.3324], ["Ga", 0.5, 0.5, 0.3324], ["Ga", 0.6667, 0.8333, 0.3324], ["Ga", 0.5, 0.0, 0.3324], ["Ga", 0.6667, 0.3333, 0.3324], ["Ga", 0.8333, 0.6667, 0.3324], ["Ga", 0.8333, 0.1667, 0.3324], ["N", 0.1667, 0.6667, 0.3204], ["N", 0.3333, 1.0, 0.3204], ["N", 0.1667, 0.1667, 0.3204], ["N", 0.3333, 0.5, 0.3204], ["N", 0.5, 0.8333, 0.3204], ["N", 0.5, 0.3333, 0.3204], ["N", 0.6667, 0.6667, 0.3204], ["N", 0.8333, 1.0, 0.3204], ["N", 0.6667, 0.1667, 0.3204], ["N", 0.8333, 0.5, 0.3204], ["N", 0.0, 0.8333, 0.3204], ["N", 1.0, 0.3333, 0.3204], ["H", 0.3333, 1.0, 0.3012], ["H", 0.1667, 0.1667, 0.3012], ["H", 0.3333, 0.5, 0.3012], ["H", 0.5, 0.8333, 0.3012], ["H", 0.6667, 0.6667, 0.3012], ["H", 0.6667, 0.1667, 0.3012], ["H", 0.8333, 0.5, 0.3012], ["H", 0.0, 0.8333, 0.3012], ["H", 1.0, 0.3333, 0.3012], ["Ga", 0.9948, 0.4965, 0.9994], ["Ga", 0.1628, 0.8207, 0.9965], ["Ga", 0.0037, 0.9969, 0.9963], ["Ga", 0.1686, 0.3355, 0.9982], ["Ga", 0.3414, 0.6646, 0.9971], ["Ga", 0.3307, 0.1685, 0.9989], ["Ga", 0.5184, 0.4942, 0.0032], ["Ga", 0.6666, 0.8298, 0.9981], ["Ga", 0.4962, 0.998, 0.9961], ["Ga", 0.6633, 0.3521, 0.0004], ["Ga", 0.8345, 0.6653, 0.0093], ["Ga", 0.8336, 0.1666, 0.0062], ["N", 0.1699, 0.6591, 0.0109], ["N", 0.3281, 0.9951, 0.0097], ["N", 0.1618, 0.1657, 0.0112], ["N", 0.346, 0.4988, 0.0106], ["N", 0.5026, 0.836, 0.0108], ["N", 0.4939, 0.3223, 0.0155], ["N", 0.6691, 0.669, 0.0143], ["N", 0.8346, 0.9981, 0.011], ["N", 0.6664, 0.1748, 0.0093], ["N", 0.835, 0.4992, 0.0147], ["N", 0.0036, 0.8328, 0.0119], ["N", 0.0019, 0.3337, 0.0124], ["Ga", 0.1679, 0.6666, 0.0476], ["Ga", 0.3325, 0.9992, 0.047], ["Ga", 0.1664, 0.167, 0.0477], ["Ga", 0.3342, 0.5003, 0.0479], ["Ga", 0.4997, 0.8336, 0.0475], ["Ga", 0.4982, 0.3311, 0.0506], ["Ga", 0.6647, 0.6673, 0.0506], ["Ga", 0.8341, 0.9975, 0.0485], ["Ga", 0.6635, 0.167, 0.0482], ["Ga", 0.8339, 0.4975, 0.0506], ["Ga", 0.0047, 0.8372, 0.049], ["Ga", 0.0025, 0.3352, 0.0492], ["N", 0.0, 0.5, 0.0609], ["N", 0.1667, 0.8333, 0.0609], ["N", 0.0, 0.0, 0.0609], ["N", 0.1667, 0.3333, 0.0609], ["N", 0.3333, 0.6667, 0.0609], ["N", 0.3333, 0.1667, 0.0609], ["N", 0.5, 0.5, 0.0609], ["N", 0.6667, 0.8333, 0.0609], ["N", 0.5, 0.0, 0.0609], ["N", 0.6667, 0.3333, 0.0609], ["N", 0.8333, 0.6667, 0.0609], ["N", 0.8333, 0.1667, 0.0609], ["Ga", 0.0, 0.5, 0.0977], ["Ga", 0.1667, 0.8333, 0.0977], ["Ga", 0.0, 0.0, 0.0977], ["Ga", 0.1667, 0.3333, 0.0977], ["Ga", 0.3333, 0.6667, 0.0977], ["Ga", 0.3333, 0.1667, 0.0977], ["Ga", 0.5, 0.5, 0.0977], ["Ga", 0.6667, 0.8333, 0.0977], ["Ga", 0.5, 0.0, 0.0977], ["Ga", 0.6667, 0.3333, 0.0977], ["Ga", 0.8333, 0.6667, 0.0977], ["Ga", 0.8333, 0.1667, 0.0977], ["N", 0.1667, 0.6667, 0.1098], ["N", 0.3333, 1.0, 0.1098], ["N", 0.1667, 0.1667, 0.1098], ["N", 0.3333, 0.5, 0.1098], ["N", 0.5, 0.8333, 0.1098], ["N", 0.5, 0.3333, 0.1098], ["N", 0.6667, 0.6667, 0.1098], ["N", 0.8333, 1.0, 0.1098], ["N", 0.6667, 0.1667, 0.1098], ["N", 0.8333, 0.5, 0.1098], ["N", 0.0, 0.8333, 0.1098], ["N", 1.0, 0.3333, 0.1098], ["Ga", 0.1667, 0.6667, 0.1466], ["Ga", 0.3333, 1.0, 0.1466], ["Ga", 0.1667, 0.1667, 0.1466], ["Ga", 0.3333, 0.5, 0.1466], ["Ga", 0.5, 0.8333, 0.1466], ["Ga", 0.5, 0.3333, 0.1466], ["Ga", 0.6667, 0.6667, 0.1466], ["Ga", 0.8333, 1.0, 0.1466], ["Ga", 0.6667, 0.1667, 0.1466], ["Ga", 0.8333, 0.5, 0.1466], ["Ga", 0.0, 0.8333, 0.1466], ["Ga", 1.0, 0.3333, 0.1466], ["N", 0.0, 0.5, 0.1586], ["N", 0.1667, 0.8333, 0.1586], ["N", 0.0, 0.0, 0.1586], ["N", 0.1667, 0.3333, 0.1586], ["N", 0.3333, 0.6667, 0.1586], ["N", 0.3333, 0.1667, 0.1586], ["N", 0.5, 0.5, 0.1586], ["N", 0.6667, 0.8333, 0.1586], ["N", 0.5, 0.0, 0.1586], ["N", 0.6667, 0.3333, 0.1586], ["N", 0.8333, 0.6667, 0.1586], ["N", 0.8333, 0.1667, 0.1586], ["Ga", 0.0, 0.5, 0.1954], ["Ga", 0.1667, 0.8333, 0.1954], ["Ga", 0.0, 0.0, 0.1954], ["Ga", 0.1667, 0.3333, 0.1954], ["Ga", 0.3333, 0.6667, 0.1954], ["Ga", 0.3333, 0.1667, 0.1954], ["Ga", 0.5, 0.5, 0.1954], ["Ga", 0.6667, 0.8333, 0.1954], ["Ga", 0.5, 0.0, 0.1954], ["Ga", 0.6667, 0.3333, 0.1954], ["Ga", 0.8333, 0.6667, 0.1954], ["Ga", 0.8333, 0.1667, 0.1954], ["N", 0.1667, 0.6667, 0.2075], ["N", 0.3333, 1.0, 0.2075], ["N", 0.1667, 0.1667, 0.2075], ["N", 0.3333, 0.5, 0.2075], ["N", 0.5, 0.8333, 0.2075], ["N", 0.5, 0.3333, 0.2075], ["N", 0.6667, 0.6667, 0.2075], ["N", 0.8333, 1.0, 0.2075], ["N", 0.6667, 0.1667, 0.2075], ["N", 0.8333, 0.5, 0.2075], ["N", 0.0, 0.8333, 0.2075], ["N", 1.0, 0.3333, 0.2075], ["H", 0.3333, 1.0, 0.2267], ["H", 0.1667, 0.1667, 0.2267], ["H", 0.3333, 0.5, 0.2267], ["H", 0.5, 0.8333, 0.2267], ["H", 0.6667, 0.6667, 0.2267], ["H", 0.6667, 0.1667, 0.2267], ["H", 0.8333, 0.5, 0.2267], ["H", 0.0, 0.8333, 0.2267], ["H", 1.0, 0.3333, 0.2267], ["Ba", 0.7191, 0.472, 0.7079], ["La", 0.1338, 0.4986, 0.5918], ["O", 0.9965, 0.1308, 0.8847], ["O", 0.3625, 0.5106, 0.6113], ["O", 0.5073, 0.6826, 0.8261], ["Ba", 0.5499, 0.7543, 0.5875], ["O", 0.5849, 0.1944, 0.902], ["O", 0.9366, 0.4726, 0.9671], ["O", 0.7592, 0.1734, 0.8469], ["Ba", 0.827, 0.5883, 0.585], ["O", 0.8428, 0.0365, 0.7301], ["O", 0.6944, 0.0019, 0.7948], ["O", 0.6471, 0.3367, 0.5641], ["La", 0.3997, 0.4477, 0.9489], ["Ba", 0.0024, 0.0665, 0.5859], ["O", 0.2869, 0.9766, 0.6706], ["O", 0.4237, 0.3733, 0.6782], ["O", 0.6925, 0.6772, 0.7252], ["O", 0.4256, 0.9223, 0.8397], ["La", 0.5818, 0.4153, 0.9001], ["O", 0.7646, 0.061, 0.9292], ["O", 0.2431, 0.1637, 0.6172], ["O", 0.557, 0.0391, 0.6186], ["Ba", 0.498, 0.2118, 0.6493], ["O", 0.6153, 0.3837, 0.796], ["O", 0.0104, 0.9725, 0.9629], ["O", 0.1761, 0.1777, 0.8296], ["O", 0.9736, 0.492, 0.5629], ["Ba", 0.9328, 0.1188, 0.7724], ["Ba", 0.4049, 0.6096, 0.8752], ["Ba", 0.6659, 0.5634, 0.8312], ["Ba", 0.4434, 0.5671, 0.711], ["O", 0.1333, 0.7786, 0.963], ["Ba", 0.3571, 0.3323, 0.7858], ["La", 0.8395, 0.8793, 0.7032], ["Ba", 0.2795, 0.0105, 0.9381], ["O", 0.6886, 0.4161, 0.6196], ["O", 0.1842, 0.3325, 0.5651], ["Ba", 0.0682, 0.9096, 0.645], ["O", 0.8102, 0.606, 0.9041], ["Ba", 0.018, 0.6064, 0.8753], ["O", 0.2885, 0.1171, 0.5633], ["Ba", 0.0917, 0.685, 0.6962], ["La", 0.1353, 0.579, 0.9406], ["O", 0.5062, 0.0059, 0.962], ["Ba", 0.2361, 0.1249, 0.7033], ["O", 0.8601, 0.6319, 0.6684], ["Ba", 0.8401, 0.6932, 0.9496], ["O", 0.1533, 0.747, 0.7782], ["Ba", 0.0261, 0.3033, 0.8319], ["Ba", 0.0326, 0.8872, 0.825], ["O", 0.8392, 0.1298, 0.5623], ["O", 0.7292, 0.2785, 0.6742], ["O", 0.3975, 0.5428, 0.7597], ["O", 0.9654, 0.3941, 0.9134], ["Ba", 0.44, 0.8622, 0.6737], ["Ba", 0.2066, 0.3389, 0.6505], ["La", 0.7123, 0.2019, 0.5885], ["Ba", 0.7232, 0.2552, 0.945], ["O", 0.6709, 0.7878, 0.9658], ["O", 0.012, 0.0727, 0.6719], ["Ba", 0.8211, 0.851, 0.8919], ["Ba", 0.3227, 0.934, 0.5911], ["O", 0.0614, 0.445, 0.6707], ["O", 0.9331, 0.4853, 0.7284], ["La", 0.3839, 0.3388, 0.5874], ["O", 0.4806, 0.4089, 0.8651], ["O", 0.3241, 0.3126, 0.9146], ["O", 0.1771, 0.5307, 0.8543], ["Ba", 0.0342, 0.169, 0.934], ["O", 0.3512, 0.2189, 0.9663], ["O", 0.312, 0.685, 0.5646], ["O", 0.3124, 0.7659, 0.9113], ["O", 0.9357, 0.6203, 0.8323], ["O", 0.0307, 0.3858, 0.788], ["La", 0.0925, 0.8951, 0.7581], ["O", 0.6097, 0.9031, 0.8839], ["La", 0.8074, 0.1791, 0.8887], ["O", 0.325, 0.7101, 0.7091], ["Ba", 0.6436, 0.7622, 0.7682], ["O", 0.9316, 0.2958, 0.6143], ["Ba", 0.7912, 0.0415, 0.6437], ["O", 0.3547, 0.6563, 0.9629], ["O", 0.6518, 0.8225, 0.6727], ["Ba", 0.9027, 0.2691, 0.704], ["La", 0.8965, 0.4544, 0.6446], ["O", 0.9097, 0.8595, 0.7832], ["O", 0.0599, 0.6403, 0.6133], ["O", 0.6368, 0.4593, 0.9742], ["Ba", 0.1852, 0.5694, 0.7518], ["Ba", 0.8916, 0.5171, 0.7853], ["O", 0.8057, 0.8583, 0.6159], ["La", 0.6601, 0.912, 0.8355], ["O", 0.8112, 0.8315, 0.8476], ["Ba", 0.2769, 0.6884, 0.8154], ["O", 0.8869, 0.8359, 0.5522], ["La", 0.422, 0.9645, 0.8809], ["O", 0.5463, 0.6136, 0.9198], ["O", 0.5409, 0.55, 0.5627], ["O", 0.0463, 0.8742, 0.7161], ["O", 0.2253, 0.9964, 0.8844], ["Ba", 0.6533, 0.6258, 0.6459], ["O", 0.2211, 0.1313, 0.7551], ["Ba", 0.5893, 0.1522, 0.8109], ["La", 0.5497, 0.8433, 0.9352], ["La", 0.2278, 0.1951, 0.8714], ["O", 0.1631, 0.3703, 0.9647], ["O", 0.5245, 0.0003, 0.5638]]}, "definitions": "The barrier for holes is the channel's valence edge less the insulator's, and that for electrons is the insulator's conduction edge less the channel's. By our own rule, the glass's valence edge passes over one filled level for every 20 anions, which in oxides usually puts it 0.2 to 0.7 eV under the highest, and with nitrogen can put it further. Its conduction edge passes over up to as many empty levels that are spread over fewer than ten atoms.", "run_times": ["r²SCAN and HSE06 on the channel's crystal (4 atoms): 11 s on 16 vCPUs (Intel Xeon).", "melt, quench and vibrations of the glass with PET-MAD, 6 runs (86 atoms): 1,152 to 1,899 s each on 4 vCPUs (AMD EPYC).", "r²SCAN relaxation of the glass in the DFT code, 6 runs (86 atoms): 140 to 1,143 s each on 16 vCPUs (AMD EPYC, Intel Xeon).", "levels of the glass in the DFT code, once with HSE06 and twice with dielectric-dependent PBE0, 6 runs (86 atoms): 268 to 925 s each on 16 vCPUs (AMD EPYC, Intel Xeon).", "melt and quench of the insulator on the channel with PET-MAD, 10 runs (276 atoms): 622 to 3,044 s each on 16 vCPUs (AMD EPYC, Intel Xeon).", "r²SCAN relaxation of the stack in the DFT code, 10 runs (366 atoms): 561 to 1,652 s each on 16 vCPUs (AMD EPYC, Intel Xeon)."]}